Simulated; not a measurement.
{"material": "amorphous TiO₂", "nominal_atomic_percent": {"O": 66.67, "Ti": 33.33}, "how_its_cells_were_made": "The learned potential PET-MAD-S 1.6 cooled 6 melts of about 99 atoms (starting temperature 2800 to 3200 K) at 62 to 70 K/ps, with its pressure corrected to DFT's, to 45% of their starting temperature, and then to 300 K in a few ps. VASP, in r²SCAN+rVV10 without spin, then relaxed each glass's atoms and volume at 0 K. Springs kept the hot anions from pairing. So fast a quench leaves more disorder than a real glass has, and the composition may really crystallise or unmix.", "cell": "Number 4 of 6. One cell's values scatter about the glass's.", "atoms_in_the_cell": {"O": 66, "Ti": 33}, "structure": {"method": "A learned potential's quench, last relaxed in r²SCAN+rVV10 by our DFT code.", "cubic_cell_side_angstrom": 10.395, "positions_angstrom": {"O": [[0.82, 2.35, 3.61], [1.37, 0.12, 7.04], [4.6, 9.42, 3.06], [6.37, 9.41, 5.13], [5.03, 6.24, 0.85], [9.12, 0.7, 2.64], [7.1, 4.22, 6.4], [9.77, 1.03, 5.4], [6.73, 6.96, 5.25], [6.54, 8.26, 7.53], [8.99, 8.95, 4.64], [3.63, 9.11, 5.64], [0.75, 4.82, 2.86], [4.21, 1.1, 10.34], [1.42, 3.4, 9.08], [6.55, 0.39, 1.34], [1.18, 8.12, 6.37], [2.9, 7.85, 3.56], [8.24, 2.22, 10.24], [5.23, 2.46, 5.09], [8.3, 5.71, 3.28], [9.26, 8.96, 7.15], [6.58, 0.12, 9.15], [2.73, 6.23, 1.9], [2.57, 3.18, 1.32], [7.75, 5.69, 0.99], [6.25, 2.47, 8.44], [2.54, 5.8, 9.94], [10.12, 5.15, 0.23], [9.7, 1.88, 8.0], [4.2, 6.51, 5.5], [10.19, 6.56, 8.48], [1.54, 1.03, 9.79], [1.58, 2.83, 6.35], [6.71, 3.28, 1.8], [1.27, 8.86, 9.17], [1.19, 5.77, 5.04], [2.53, 0.43, 2.2], [5.21, 5.96, 8.17], [8.94, 10.17, 9.54], [0.37, 9.43, 1.24], [3.0, 1.09, 4.69], [3.46, 8.95, 0.79], [4.16, 9.59, 8.44], [9.47, 3.84, 4.94], [0.97, 9.62, 4.1], [4.55, 1.8, 2.61], [5.57, 7.14, 3.04], [3.37, 7.47, 7.86], [4.22, 3.81, 9.84], [7.32, 1.93, 4.01], [2.9, 3.57, 4.3], [8.44, 7.8, 9.77], [8.12, 8.75, 1.79], [7.6, 4.91, 8.8], [4.73, 4.45, 2.43], [9.01, 6.49, 6.02], [3.27, 1.89, 8.06], [4.28, 3.99, 6.9], [1.76, 5.44, 7.38], [9.15, 3.19, 2.28], [7.54, 0.95, 6.75], [6.37, 4.72, 4.08], [5.9, 8.34, 10.28], [4.86, 0.86, 6.66], [0.03, 7.37, 2.75]], "Ti": [[7.85, 1.92, 1.53], [9.56, 9.17, 2.7], [6.38, 5.55, 2.31], [6.14, 4.25, 7.87], [1.13, 5.22, 9.21], [0.01, 9.78, 5.69], [2.93, 2.51, 9.98], [5.2, 7.9, 8.59], [0.4, 6.56, 6.61], [1.06, 1.81, 7.94], [4.02, 7.62, 1.93], [2.75, 9.11, 7.25], [2.56, 2.22, 2.97], [7.73, 8.28, 5.97], [8.6, 5.93, 9.8], [5.01, 0.94, 8.53], [5.71, 3.12, 3.45], [3.76, 4.91, 0.86], [4.7, 0.29, 1.63], [1.79, 9.84, 0.31], [2.8, 9.83, 3.92], [7.38, 9.3, 0.14], [9.51, 4.94, 2.07], [3.68, 5.76, 7.04], [9.29, 2.03, 3.99], [5.11, 7.9, 4.7], [8.02, 5.15, 5.09], [1.46, 6.55, 3.29], [6.39, 0.91, 5.47], [1.11, 3.84, 4.81], [3.61, 2.34, 6.14], [8.0, 1.36, 8.63], [9.83, 8.7, 8.86]]}}, "density": {"method": "The volume that VASP's r²SCAN+rVV10 gave after the learned potential's quench.", "known_error": "It was 4% from the measured density (root mean square) in 45 oxide glasses and dense films.", "g_per_cm3": 3.9}, "thermal_conductivity": {"method": "Calculated by the harmonic theory of Allen and Feldman, in r²SCAN+rVV10 without spin, by our plane-wave PAW DFT code. That relaxed the cell's atoms again at its volume, to 0.003 eV/Å, and found its force constants by perturbation theory, at 500 eV and Γ. They were interpolated to 4×4×4 wavevectors, with the long-ranged forces of the Born charges. A mode's diffusivity sums its couplings to the others by the heat flux, and we gave that sum's delta function a Gaussian's standard deviation of 1.2 meV, which is four spacings of the lower half of the modes. The modes have Bose–Einstein statistics, and the structure is frozen at every temperature. Anharmonicity, the long free paths of sound waves, any electrons' heat and a film's interfaces are left out.", "known_error": "It usually reads low, and it failed its check on films. For about 55 bulk oxide glasses at room temperature, it gave a median 0.8 of the measured value, and 0.65 to 1.1 for eight in ten. About a quarter of those were measured as diffusivities, which we multiplied by our own heat capacities. For 19 oxide and nitride films the median was 0.8 too, but that range was 0.5 to 1.6, and it predicted the changes between one laboratory's films no better than assuming none. In–Zn and In–Ga–Zn oxides read 0.45 to 0.75, and no oxide of Hf or Zr could be checked. Other temperatures are nearly unchecked, and the cold values can be much lower still, as Si₃N₄'s was at 100 K.", "at_300_k_w_per_m_k": 1.25, "along_x_y_and_z_at_300_k_w_per_m_k": [1.3, 1.22, 1.23], "by_temperature_w_per_m_k": {"100 K": 0.534, "150 K": 0.809, "200 K": 1.01, "250 K": 1.15, "300 K": 1.25, "400 K": 1.38, "500 K": 1.45, "600 K": 1.49}}, "dielectric_response": {"method": "Perturbation theory in r²SCAN+rVV10 by our DFT code, on a shifted 2×2×2 mesh, with the ions' part from the harmonic modes at Γ. One soft mode can dominate that part in a cell.", "known_error": "These weren't themselves checked against measurements. In 356 oxide cells both constants were a median 2% above those of a method in VASP, whose static constant erred by about 25% against measured oxides. That one was 1.6 to 1.8 times too high for five of nine films with much La or Zr, and only 0.4 to 0.6 of the four highest measured constants, those of Nb₂O₅, SrTa₂O₆, LaLuO₃ and a bismuth borate.", "electronic_dielectric_constant": 5.66, "static_dielectric_constant": 31.0, "mean_born_charges_e": {"O": -2.7, "Ti": 5.4}}, "run_times": ["r²SCAN+rVV10 relaxation, perturbation theory with a field and Allen–Feldman sums in our DFT code (99 atoms): 563 s on 16 vCPUs (AMD EPYC)."]}